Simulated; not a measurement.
{"series": "A molecule breaks one of a surface atom's bonds (the proton's relay: none; the surface: Si(100)-(2×1), with one H on each dimer atom; the site: 1; the bond: to H; the atom's end groups: H; the atom's bonds to the solid: 3)", "what_changes": "the etchant", "about": "These values are gathered from the members' own records, and the series may have further members that aren't given here. A pair of members is compared in the methods that have both. The methods disagree on it if two put it in opposite orders, each by more than any stated margin, and it's otherwise too close to tell if one is within that margin. Signs are counted likewise. A percentage is null where the mean size is within the margin. Agreement between methods doesn't show that they're right.", "quantities": [{"quantity": "the barrier from the lowest earlier minimum on the surface to the saddle, in eV", "methods_and_checks": [{"for": ["Br₂", "Cl₂", "H₂O₂"], "about": "Plane-wave PAW DFT on slabs in the DFT code, with no zero-point terms. A learned potential proposed the structures, r²SCAN+rVV10 converged them, and any other method is a single point on those. Where 17 saddles from the same search were set against experiments, mostly for small molecules on silicon and metals, r²SCAN+rVV10's energy from the gas was off by 0.38 eV on average (70% of their mean size), and too low in 16. Against seven measured activation energies of eliminations from silanes, halodisilanes and germanes in the gas, r²SCAN+rVV10 with zero-point terms was off by 0.18 eV on average (8%), and missed our mark on the changes between like reactions (0.28 eV off, or about 100% of their mean size). On those molecules ωB97M-V (7%) and CCSD(T) (5%) met our marks. The highest step of one atom's removal didn't predict the measured activation energies of eight whole etches of Si and SiO₂, and missed our mark. Three of those, all by halogens or their atoms, had a stage for which no path to a stable product was found, and the other five were off by 0.8 eV on average (about 80%). RPBE has no dispersion term, so can put a state that dispersion binds, as it does a large adsorbed molecule, far too high. The methods' agreement is therefore also counted without it."}, {"for": ["F₂", "HBr", "HCl", "HF", "H₂O", "MeOH"], "about": "Plane-wave PAW DFT on slabs in the DFT code, with no zero-point terms. A learned potential proposed the structures, r²SCAN+rVV10 converged them, and any other method is a single point on those. Where 17 saddles from the same search were set against experiments, mostly for small molecules on silicon and metals, r²SCAN+rVV10's energy from the gas was off by 0.38 eV on average (70% of their mean size), and too low in 16. Against seven measured activation energies of eliminations from silanes, halodisilanes and germanes in the gas, r²SCAN+rVV10 with zero-point terms was off by 0.18 eV on average (8%), and missed our mark on the changes between like reactions (0.28 eV off, or about 100% of their mean size). On those molecules ωB97M-V (7%) and CCSD(T) (5%) met our marks. The highest step of one atom's removal didn't predict the measured activation energies of eight whole etches of Si and SiO₂, and missed our mark. Three of those, all by halogens or their atoms, had a stage for which no path to a stable product was found, and the other five were off by 0.8 eV on average (about 80%). RPBE has no dispersion term, so can put a state that dispersion binds, as it does a large adsorbed molecule, far too high. The methods' agreement is therefore also counted without it. A value “on a cluster” is a hybrid's on the slab, corrected to the named method on a cluster that is cut from it, and so isn't independent of that hybrid's."}], "members": [{"member": "Br₂", "note": "Only a part of the step has a saddle. One of its states has partly filled levels, and so no true spin state."}, {"member": "Cl₂", "note": "No path was found. A search for the etchant's first reaction there has a record of its own. "}, {"member": "F₂", "note": "A path with no barrier was found. A search for the etchant's first reaction there has a record of its own. Its path was found by leading the etchant in along one line, and a free one may react elsewhere first. Its molecule's second half binds only later, and may well land elsewhere."}, {"member": "HBr", "note": "Its own record lists a doubt.", "r²SCAN+rVV10": 1.11, "CCSD(T) on a cluster": 1.36, "HSE06-D3(BJ)": 1.14, "rev-vdW-DF2": 1.06, "RPBE": 1.3, "ωB97M-V": 1.27}, {"member": "HCl", "note": "Its own record lists a doubt.", "r²SCAN+rVV10": 1.22, "CCSD(T) on a cluster": 1.48, "HSE06-D3(BJ)": 1.27, "rev-vdW-DF2": 1.16, "RPBE": 1.41, "ωB97M-V": 1.37}, {"member": "HF", "note": "Its own record lists a doubt.", "r²SCAN+rVV10": 1.32, "CCSD(T) on a cluster": 1.63, "HSE06-D3(BJ)": 1.45, "rev-vdW-DF2": 1.24, "RPBE": 1.33, "ωB97M-V": 1.5}, {"member": "H₂O", "note": "Its own record lists a doubt.", "r²SCAN+rVV10": 1.61, "CCSD(T) on a cluster": 1.91, "HSE06-D3(BJ)": 1.67, "rev-vdW-DF2": 1.54, "RPBE": 1.6, "ωB97M-V": 1.81}, {"member": "H₂O₂", "note": "No path was found. A search for the etchant's first reaction there has a record of its own."}, {"member": "MeOH", "note": "Its own record lists a doubt.", "r²SCAN+rVV10": 1.45, "CCSD(T) on a cluster": 1.72, "HSE06-D3(BJ)": 1.51, "rev-vdW-DF2": 1.39, "RPBE": 1.58, "ωB97M-V": 1.65}], "agreement": {"margin": 0.03, "all methods but CCSD(T) on a cluster and RPBE": {"on_each_member's_sign": {"agree": 5, "disagree": 0}, "on_each_pair's_order": {"agree": 10, "disagree": 0}}, "all methods": {"on_each_member's_sign": {"agree": 5, "disagree": 0}, "on_each_pair's_order": {"agree": 7, "disagree": 1, "too_close_to_tell": 2}}, "HSE06-D3(BJ) against r²SCAN+rVV10": {"on_each_member's_sign": {"agree": 5, "disagree": 0}, "on_each_pair's_order": {"agree": 10, "disagree": 0}, "mean_difference": 0.066, "mean_absolute_difference_as_percent_of_the_mean_size": 4.9, "mean_absolute_difference_in_changes_between_members_as_percent_of_their_mean_size": 17.1}, "rev-vdW-DF2 against r²SCAN+rVV10": {"on_each_member's_sign": {"agree": 5, "disagree": 0}, "on_each_pair's_order": {"agree": 10, "disagree": 0}, "mean_difference": -0.064, "mean_absolute_difference_as_percent_of_the_mean_size": 4.8, "mean_absolute_difference_in_changes_between_members_as_percent_of_their_mean_size": 5.7}, "ωB97M-V against r²SCAN+rVV10": {"on_each_member's_sign": {"agree": 5, "disagree": 0}, "on_each_pair's_order": {"agree": 10, "disagree": 0}, "mean_difference": 0.178, "mean_absolute_difference_as_percent_of_the_mean_size": 13.3, "mean_absolute_difference_in_changes_between_members_as_percent_of_their_mean_size": 11.4}, "CCSD(T) on a cluster against r²SCAN+rVV10": {"on_each_member's_sign": {"agree": 5, "disagree": 0}, "on_each_pair's_order": {"agree": 10, "disagree": 0}, "mean_difference": 0.278, "mean_absolute_difference_as_percent_of_the_mean_size": 20.7, "mean_absolute_difference_in_changes_between_members_as_percent_of_their_mean_size": 13.0}, "RPBE against r²SCAN+rVV10": {"on_each_member's_sign": {"agree": 5, "disagree": 0}, "on_each_pair's_order": {"agree": 7, "disagree": 1, "too_close_to_tell": 2}, "mean_difference": 0.102, "mean_absolute_difference_as_percent_of_the_mean_size": 7.9, "mean_absolute_difference_in_changes_between_members_as_percent_of_their_mean_size": 47.2}}}, {"quantity": "the largest rise on the whole way from the reactants to the products, any desorption included, in eV", "methods_and_checks": [{"for": ["Br₂", "Cl₂", "H₂O₂"], "about": "Plane-wave PAW DFT on slabs in the DFT code, with no zero-point terms. A learned potential proposed the structures, r²SCAN+rVV10 converged them, and any other method is a single point on those. Where 17 saddles from the same search were set against experiments, mostly for small molecules on silicon and metals, r²SCAN+rVV10's energy from the gas was off by 0.38 eV on average (70% of their mean size), and too low in 16. Against seven measured activation energies of eliminations from silanes, halodisilanes and germanes in the gas, r²SCAN+rVV10 with zero-point terms was off by 0.18 eV on average (8%), and missed our mark on the changes between like reactions (0.28 eV off, or about 100% of their mean size). On those molecules ωB97M-V (7%) and CCSD(T) (5%) met our marks. The highest step of one atom's removal didn't predict the measured activation energies of eight whole etches of Si and SiO₂, and missed our mark. Three of those, all by halogens or their atoms, had a stage for which no path to a stable product was found, and the other five were off by 0.8 eV on average (about 80%). RPBE has no dispersion term, so can put a state that dispersion binds, as it does a large adsorbed molecule, far too high. The methods' agreement is therefore also counted without it."}, {"for": ["F₂", "HBr", "HCl", "HF", "H₂O", "MeOH"], "about": "Plane-wave PAW DFT on slabs in the DFT code, with no zero-point terms. A learned potential proposed the structures, r²SCAN+rVV10 converged them, and any other method is a single point on those. Where 17 saddles from the same search were set against experiments, mostly for small molecules on silicon and metals, r²SCAN+rVV10's energy from the gas was off by 0.38 eV on average (70% of their mean size), and too low in 16. Against seven measured activation energies of eliminations from silanes, halodisilanes and germanes in the gas, r²SCAN+rVV10 with zero-point terms was off by 0.18 eV on average (8%), and missed our mark on the changes between like reactions (0.28 eV off, or about 100% of their mean size). On those molecules ωB97M-V (7%) and CCSD(T) (5%) met our marks. The highest step of one atom's removal didn't predict the measured activation energies of eight whole etches of Si and SiO₂, and missed our mark. Three of those, all by halogens or their atoms, had a stage for which no path to a stable product was found, and the other five were off by 0.8 eV on average (about 80%). RPBE has no dispersion term, so can put a state that dispersion binds, as it does a large adsorbed molecule, far too high. The methods' agreement is therefore also counted without it. A value “on a cluster” is a hybrid's on the slab, corrected to the named method on a cluster that is cut from it, and so isn't independent of that hybrid's."}], "members": [{"member": "Br₂", "note": "Only a part of the step has a saddle. One of its states has partly filled levels, and so no true spin state."}, {"member": "Cl₂", "note": "No path was found. A search for the etchant's first reaction there has a record of its own. "}, {"member": "F₂", "note": "No saddle was found. Its own record lists a doubt. A search for the etchant's first reaction there has a record of its own. Its path was found by leading the etchant in along one line, and a free one may react elsewhere first. Its molecule's second half binds only later, and may well land elsewhere.", "r²SCAN+rVV10": 0.39, "CCSD(T) on a cluster": 0.36, "HSE06-D3(BJ)": 0.33, "rev-vdW-DF2": 0.34, "RPBE": 0.07, "ωB97M-V": 0.38}, {"member": "HBr", "note": "Its own record lists a doubt.", "r²SCAN+rVV10": 1.11, "CCSD(T) on a cluster": 1.36, "HSE06-D3(BJ)": 1.14, "rev-vdW-DF2": 1.06, "RPBE": 1.44, "ωB97M-V": 1.27}, {"member": "HCl", "note": "Its own record lists a doubt.", "r²SCAN+rVV10": 1.22, "CCSD(T) on a cluster": 1.48, "HSE06-D3(BJ)": 1.27, "rev-vdW-DF2": 1.16, "RPBE": 1.55, "ωB97M-V": 1.37}, {"member": "HF", "note": "Its own record lists a doubt.", "r²SCAN+rVV10": 1.32, "CCSD(T) on a cluster": 1.63, "HSE06-D3(BJ)": 1.45, "rev-vdW-DF2": 1.24, "RPBE": 1.37, "ωB97M-V": 1.5}, {"member": "H₂O", "note": "Its own record lists a doubt.", "r²SCAN+rVV10": 1.61, "CCSD(T) on a cluster": 1.91, "HSE06-D3(BJ)": 1.67, "rev-vdW-DF2": 1.54, "RPBE": 1.71, "ωB97M-V": 1.81}, {"member": "H₂O₂", "note": "No path was found. A search for the etchant's first reaction there has a record of its own."}, {"member": "MeOH", "note": "Its own record lists a doubt.", "r²SCAN+rVV10": 1.45, "CCSD(T) on a cluster": 1.72, "HSE06-D3(BJ)": 1.51, "rev-vdW-DF2": 1.39, "RPBE": 1.78, "ωB97M-V": 1.65}], "agreement": {"margin": 0.03, "all methods but CCSD(T) on a cluster and RPBE": {"on_each_member's_sign": {"agree": 6, "disagree": 0}, "on_each_pair's_order": {"agree": 15, "disagree": 0}}, "all methods": {"on_each_member's_sign": {"agree": 6, "disagree": 0}, "on_each_pair's_order": {"agree": 12, "disagree": 3}}, "HSE06-D3(BJ) against r²SCAN+rVV10": {"on_each_member's_sign": {"agree": 6, "disagree": 0}, "on_each_pair's_order": {"agree": 15, "disagree": 0}, "mean_difference": 0.045, "mean_absolute_difference_as_percent_of_the_mean_size": 5.5, "mean_absolute_difference_in_changes_between_members_as_percent_of_their_mean_size": 14.5}, "rev-vdW-DF2 against r²SCAN+rVV10": {"on_each_member's_sign": {"agree": 6, "disagree": 0}, "on_each_pair's_order": {"agree": 15, "disagree": 0}, "mean_difference": -0.0617, "mean_absolute_difference_as_percent_of_the_mean_size": 5.2, "mean_absolute_difference_in_changes_between_members_as_percent_of_their_mean_size": 2.9}, "ωB97M-V against r²SCAN+rVV10": {"on_each_member's_sign": {"agree": 6, "disagree": 0}, "on_each_pair's_order": {"agree": 15, "disagree": 0}, "mean_difference": 0.147, "mean_absolute_difference_as_percent_of_the_mean_size": 12.7, "mean_absolute_difference_in_changes_between_members_as_percent_of_their_mean_size": 16.9}, "CCSD(T) on a cluster against r²SCAN+rVV10": {"on_each_member's_sign": {"agree": 6, "disagree": 0}, "on_each_pair's_order": {"agree": 15, "disagree": 0}, "mean_difference": 0.227, "mean_absolute_difference_as_percent_of_the_mean_size": 20.0, "mean_absolute_difference_in_changes_between_members_as_percent_of_their_mean_size": 25.8}, "RPBE against r²SCAN+rVV10": {"on_each_member's_sign": {"agree": 6, "disagree": 0}, "on_each_pair's_order": {"agree": 12, "disagree": 3}, "mean_difference": 0.137, "mean_absolute_difference_as_percent_of_the_mean_size": 20.6, "mean_absolute_difference_in_changes_between_members_as_percent_of_their_mean_size": 59.8}}}, {"quantity": "the saddle's energy from the gas, in eV", "methods_and_checks": [{"for": ["Br₂", "Cl₂", "H₂O₂"], "about": "Plane-wave PAW DFT on slabs in the DFT code, with no zero-point terms. A learned potential proposed the structures, r²SCAN+rVV10 converged them, and any other method is a single point on those. Where 17 saddles from the same search were set against experiments, mostly for small molecules on silicon and metals, r²SCAN+rVV10's energy from the gas was off by 0.38 eV on average (70% of their mean size), and too low in 16. Against seven measured activation energies of eliminations from silanes, halodisilanes and germanes in the gas, r²SCAN+rVV10 with zero-point terms was off by 0.18 eV on average (8%), and missed our mark on the changes between like reactions (0.28 eV off, or about 100% of their mean size). On those molecules ωB97M-V (7%) and CCSD(T) (5%) met our marks. The highest step of one atom's removal didn't predict the measured activation energies of eight whole etches of Si and SiO₂, and missed our mark. Three of those, all by halogens or their atoms, had a stage for which no path to a stable product was found, and the other five were off by 0.8 eV on average (about 80%). RPBE has no dispersion term, so can put a state that dispersion binds, as it does a large adsorbed molecule, far too high. The methods' agreement is therefore also counted without it."}, {"for": ["F₂", "HBr", "HCl", "HF", "H₂O", "MeOH"], "about": "Plane-wave PAW DFT on slabs in the DFT code, with no zero-point terms. A learned potential proposed the structures, r²SCAN+rVV10 converged them, and any other method is a single point on those. Where 17 saddles from the same search were set against experiments, mostly for small molecules on silicon and metals, r²SCAN+rVV10's energy from the gas was off by 0.38 eV on average (70% of their mean size), and too low in 16. Against seven measured activation energies of eliminations from silanes, halodisilanes and germanes in the gas, r²SCAN+rVV10 with zero-point terms was off by 0.18 eV on average (8%), and missed our mark on the changes between like reactions (0.28 eV off, or about 100% of their mean size). On those molecules ωB97M-V (7%) and CCSD(T) (5%) met our marks. The highest step of one atom's removal didn't predict the measured activation energies of eight whole etches of Si and SiO₂, and missed our mark. Three of those, all by halogens or their atoms, had a stage for which no path to a stable product was found, and the other five were off by 0.8 eV on average (about 80%). RPBE has no dispersion term, so can put a state that dispersion binds, as it does a large adsorbed molecule, far too high. The methods' agreement is therefore also counted without it. A value “on a cluster” is a hybrid's on the slab, corrected to the named method on a cluster that is cut from it, and so isn't independent of that hybrid's."}], "members": [{"member": "Br₂", "note": "Only a part of the step has a saddle. One of its states has partly filled levels, and so no true spin state."}, {"member": "Cl₂", "note": "No path was found. A search for the etchant's first reaction there has a record of its own. "}, {"member": "F₂", "note": "A path with no barrier was found. A search for the etchant's first reaction there has a record of its own. Its path was found by leading the etchant in along one line, and a free one may react elsewhere first. Its molecule's second half binds only later, and may well land elsewhere."}, {"member": "HBr", "note": "Its own record lists a doubt.", "r²SCAN+rVV10": 0.94, "CCSD(T) on a cluster": 1.17, "HSE06-D3(BJ)": 0.89, "rev-vdW-DF2": 0.88, "RPBE": 1.44, "ωB97M-V": 1.09}, {"member": "HCl", "note": "Its own record lists a doubt.", "r²SCAN+rVV10": 1.06, "CCSD(T) on a cluster": 1.29, "HSE06-D3(BJ)": 1.05, "rev-vdW-DF2": 0.99, "RPBE": 1.55, "ωB97M-V": 1.18}, {"member": "HF", "note": "Its own record lists a doubt.", "r²SCAN+rVV10": 1.09, "CCSD(T) on a cluster": 1.45, "HSE06-D3(BJ)": 1.26, "rev-vdW-DF2": 1.05, "RPBE": 1.37, "ωB97M-V": 1.29}, {"member": "H₂O", "note": "Its own record lists a doubt.", "r²SCAN+rVV10": 1.36, "CCSD(T) on a cluster": 1.66, "HSE06-D3(BJ)": 1.45, "rev-vdW-DF2": 1.33, "RPBE": 1.71, "ωB97M-V": 1.55}, {"member": "H₂O₂", "note": "No path was found. A search for the etchant's first reaction there has a record of its own."}, {"member": "MeOH", "note": "Its own record lists a doubt.", "r²SCAN+rVV10": 1.16, "CCSD(T) on a cluster": 1.4, "HSE06-D3(BJ)": 1.24, "rev-vdW-DF2": 1.13, "RPBE": 1.78, "ωB97M-V": 1.32}], "agreement": {"margin": 0.03, "all methods but CCSD(T) on a cluster and RPBE": {"on_each_member's_sign": {"agree": 5, "disagree": 0}, "on_each_pair's_order": {"agree": 8, "disagree": 0, "too_close_to_tell": 2}}, "all methods": {"on_each_member's_sign": {"agree": 5, "disagree": 0}, "on_each_pair's_order": {"agree": 6, "disagree": 4}}, "HSE06-D3(BJ) against r²SCAN+rVV10": {"on_each_member's_sign": {"agree": 5, "disagree": 0}, "on_each_pair's_order": {"agree": 8, "disagree": 0, "too_close_to_tell": 2}, "mean_difference": 0.056, "mean_absolute_difference_as_percent_of_the_mean_size": 7.1, "mean_absolute_difference_in_changes_between_members_as_percent_of_their_mean_size": 57.4}, "rev-vdW-DF2 against r²SCAN+rVV10": {"on_each_member's_sign": {"agree": 5, "disagree": 0}, "on_each_pair's_order": {"agree": 9, "disagree": 0, "too_close_to_tell": 1}, "mean_difference": -0.046, "mean_absolute_difference_as_percent_of_the_mean_size": 4.1, "mean_absolute_difference_in_changes_between_members_as_percent_of_their_mean_size": 11.7}, "ωB97M-V against r²SCAN+rVV10": {"on_each_member's_sign": {"agree": 5, "disagree": 0}, "on_each_pair's_order": {"agree": 8, "disagree": 0, "too_close_to_tell": 2}, "mean_difference": 0.164, "mean_absolute_difference_as_percent_of_the_mean_size": 14.6, "mean_absolute_difference_in_changes_between_members_as_percent_of_their_mean_size": 21.3}, "CCSD(T) on a cluster against r²SCAN+rVV10": {"on_each_member's_sign": {"agree": 5, "disagree": 0}, "on_each_pair's_order": {"agree": 8, "disagree": 1, "too_close_to_tell": 1}, "mean_difference": 0.272, "mean_absolute_difference_as_percent_of_the_mean_size": 24.2, "mean_absolute_difference_in_changes_between_members_as_percent_of_their_mean_size": 35.1}, "RPBE against r²SCAN+rVV10": {"on_each_member's_sign": {"agree": 5, "disagree": 0}, "on_each_pair's_order": {"agree": 7, "disagree": 2, "too_close_to_tell": 1}, "mean_difference": 0.448, "mean_absolute_difference_as_percent_of_the_mean_size": 39.9, "mean_absolute_difference_in_changes_between_members_as_percent_of_their_mean_size": 88.3}}}, {"quantity": "the adsorption energy, in eV", "methods_and_checks": [{"for": ["Br₂"], "about": "Plane-wave PAW DFT on slabs in the DFT code, with no zero-point terms. A learned potential proposed the structures, r²SCAN+rVV10 converged them, and any other method is a single point on those. Where 17 saddles from the same search were set against experiments, mostly for small molecules on silicon and metals, r²SCAN+rVV10's energy from the gas was off by 0.38 eV on average (70% of their mean size), and too low in 16. Against seven measured activation energies of eliminations from silanes, halodisilanes and germanes in the gas, r²SCAN+rVV10 with zero-point terms was off by 0.18 eV on average (8%), and missed our mark on the changes between like reactions (0.28 eV off, or about 100% of their mean size). On those molecules ωB97M-V (7%) and CCSD(T) (5%) met our marks. The highest step of one atom's removal didn't predict the measured activation energies of eight whole etches of Si and SiO₂, and missed our mark. Three of those, all by halogens or their atoms, had a stage for which no path to a stable product was found, and the other five were off by 0.8 eV on average (about 80%). RPBE has no dispersion term, so can put a state that dispersion binds, as it does a large adsorbed molecule, far too high. The methods' agreement is therefore also counted without it."}, {"for": ["HBr", "HCl", "HF", "H₂O", "MeOH"], "about": "Plane-wave PAW DFT on slabs in the DFT code, with no zero-point terms. A learned potential proposed the structures, r²SCAN+rVV10 converged them, and any other method is a single point on those. Where 17 saddles from the same search were set against experiments, mostly for small molecules on silicon and metals, r²SCAN+rVV10's energy from the gas was off by 0.38 eV on average (70% of their mean size), and too low in 16. Against seven measured activation energies of eliminations from silanes, halodisilanes and germanes in the gas, r²SCAN+rVV10 with zero-point terms was off by 0.18 eV on average (8%), and missed our mark on the changes between like reactions (0.28 eV off, or about 100% of their mean size). On those molecules ωB97M-V (7%) and CCSD(T) (5%) met our marks. The highest step of one atom's removal didn't predict the measured activation energies of eight whole etches of Si and SiO₂, and missed our mark. Three of those, all by halogens or their atoms, had a stage for which no path to a stable product was found, and the other five were off by 0.8 eV on average (about 80%). RPBE has no dispersion term, so can put a state that dispersion binds, as it does a large adsorbed molecule, far too high. The methods' agreement is therefore also counted without it. A value “on a cluster” is a hybrid's on the slab, corrected to the named method on a cluster that is cut from it, and so isn't independent of that hybrid's."}], "members": [{"member": "Br₂", "note": "Its own record lists a doubt. One of its states has partly filled levels, and so no true spin state.", "r²SCAN+rVV10": -0.36, "HSE06-D3(BJ)": -0.43, "rev-vdW-DF2": -0.39, "RPBE": 0.08}, {"member": "HBr", "note": "Its own record lists a doubt.", "r²SCAN+rVV10": -0.17, "CCSD(T) on a cluster": -0.19, "HSE06-D3(BJ)": -0.26, "rev-vdW-DF2": -0.17, "RPBE": 0.14, "ωB97M-V": -0.18}, {"member": "HCl", "note": "Its own record lists a doubt.", "r²SCAN+rVV10": -0.17, "CCSD(T) on a cluster": -0.18, "HSE06-D3(BJ)": -0.22, "rev-vdW-DF2": -0.17, "RPBE": 0.14, "ωB97M-V": -0.19}, {"member": "HF", "note": "Its own record lists a doubt.", "r²SCAN+rVV10": -0.23, "CCSD(T) on a cluster": -0.19, "HSE06-D3(BJ)": -0.18, "rev-vdW-DF2": -0.19, "RPBE": 0.04, "ωB97M-V": -0.21}, {"member": "H₂O", "note": "Its own record lists a doubt.", "r²SCAN+rVV10": -0.25, "CCSD(T) on a cluster": -0.25, "HSE06-D3(BJ)": -0.22, "rev-vdW-DF2": -0.21, "RPBE": 0.11, "ωB97M-V": -0.26}, {"member": "MeOH", "note": "Its own record lists a doubt.", "r²SCAN+rVV10": -0.29, "CCSD(T) on a cluster": -0.33, "HSE06-D3(BJ)": -0.28, "rev-vdW-DF2": -0.26, "RPBE": 0.2, "ωB97M-V": -0.34}], "agreement": {"margin": 0.03, "all methods but RPBE and CCSD(T) on a cluster": {"on_each_member's_sign": {"agree": 6, "disagree": 0}, "on_each_pair's_order": {"agree": 8, "disagree": 3, "too_close_to_tell": 4}}, "all methods": {"on_each_member's_sign": {"agree": 0, "disagree": 6}, "on_each_pair's_order": {"agree": 3, "disagree": 9, "too_close_to_tell": 3}}, "HSE06-D3(BJ) against r²SCAN+rVV10": {"on_each_member's_sign": {"agree": 6, "disagree": 0}, "on_each_pair's_order": {"agree": 8, "disagree": 3, "too_close_to_tell": 4}, "mean_difference": -0.02, "mean_absolute_difference_as_percent_of_the_mean_size": 20.4, "mean_absolute_difference_in_changes_between_members_as_percent_of_their_mean_size": 79.7}, "rev-vdW-DF2 against r²SCAN+rVV10": {"on_each_member's_sign": {"agree": 6, "disagree": 0}, "on_each_pair's_order": {"agree": 11, "disagree": 0, "too_close_to_tell": 4}, "mean_difference": 0.0133, "mean_absolute_difference_as_percent_of_the_mean_size": 9.5, "mean_absolute_difference_in_changes_between_members_as_percent_of_their_mean_size": 37.6}, "ωB97M-V against r²SCAN+rVV10": {"on_each_member's_sign": {"agree": 5, "disagree": 0}, "on_each_pair's_order": {"agree": 6, "disagree": 0, "too_close_to_tell": 4}, "mean_difference": -0.014, "mean_absolute_difference_as_percent_of_the_mean_size": 9.9, "mean_absolute_difference_in_changes_between_members_as_percent_of_their_mean_size": 46.9}, "RPBE against r²SCAN+rVV10": {"on_each_member's_sign": {"agree": 0, "disagree": 6}, "on_each_pair's_order": {"agree": 5, "disagree": 5, "too_close_to_tell": 5}, "mean_difference": 0.363, "mean_absolute_difference_as_percent_of_the_mean_size": 148.3, "mean_absolute_difference_in_changes_between_members_as_percent_of_their_mean_size": 115.8}, "CCSD(T) on a cluster against r²SCAN+rVV10": {"on_each_member's_sign": {"agree": 5, "disagree": 0}, "on_each_pair's_order": {"agree": 6, "disagree": 0, "too_close_to_tell": 4}, "mean_difference": -0.006, "mean_absolute_difference_as_percent_of_the_mean_size": 9.9, "mean_absolute_difference_in_changes_between_members_as_percent_of_their_mean_size": 56.3}}}, {"quantity": "the reaction energy, in eV", "methods_and_checks": [{"for": ["Br₂", "Cl₂", "H₂O₂"], "about": "Plane-wave PAW DFT on slabs in the DFT code, with no zero-point terms. A learned potential proposed the structures, r²SCAN+rVV10 converged them, and any other method is a single point on those. Where 17 saddles from the same search were set against experiments, mostly for small molecules on silicon and metals, r²SCAN+rVV10's energy from the gas was off by 0.38 eV on average (70% of their mean size), and too low in 16. Against seven measured activation energies of eliminations from silanes, halodisilanes and germanes in the gas, r²SCAN+rVV10 with zero-point terms was off by 0.18 eV on average (8%), and missed our mark on the changes between like reactions (0.28 eV off, or about 100% of their mean size). On those molecules ωB97M-V (7%) and CCSD(T) (5%) met our marks. The highest step of one atom's removal didn't predict the measured activation energies of eight whole etches of Si and SiO₂, and missed our mark. Three of those, all by halogens or their atoms, had a stage for which no path to a stable product was found, and the other five were off by 0.8 eV on average (about 80%). RPBE has no dispersion term, so can put a state that dispersion binds, as it does a large adsorbed molecule, far too high. The methods' agreement is therefore also counted without it."}, {"for": ["F₂", "HBr", "HCl", "HF", "H₂O", "MeOH"], "about": "Plane-wave PAW DFT on slabs in the DFT code, with no zero-point terms. A learned potential proposed the structures, r²SCAN+rVV10 converged them, and any other method is a single point on those. Where 17 saddles from the same search were set against experiments, mostly for small molecules on silicon and metals, r²SCAN+rVV10's energy from the gas was off by 0.38 eV on average (70% of their mean size), and too low in 16. Against seven measured activation energies of eliminations from silanes, halodisilanes and germanes in the gas, r²SCAN+rVV10 with zero-point terms was off by 0.18 eV on average (8%), and missed our mark on the changes between like reactions (0.28 eV off, or about 100% of their mean size). On those molecules ωB97M-V (7%) and CCSD(T) (5%) met our marks. The highest step of one atom's removal didn't predict the measured activation energies of eight whole etches of Si and SiO₂, and missed our mark. Three of those, all by halogens or their atoms, had a stage for which no path to a stable product was found, and the other five were off by 0.8 eV on average (about 80%). RPBE has no dispersion term, so can put a state that dispersion binds, as it does a large adsorbed molecule, far too high. The methods' agreement is therefore also counted without it. A value “on a cluster” is a hybrid's on the slab, corrected to the named method on a cluster that is cut from it, and so isn't independent of that hybrid's."}], "members": [{"member": "Br₂", "note": "Its own record lists a doubt. One of its states has partly filled levels, and so no true spin state.", "r²SCAN+rVV10": -1.97, "HSE06-D3(BJ)": -2.02, "rev-vdW-DF2": -1.81, "RPBE": -1.65}, {"member": "Cl₂", "note": "Its own record lists a doubt. A search for the etchant's first reaction there has a record of its own.", "r²SCAN+rVV10": -2.77, "HSE06-D3(BJ)": -2.77, "rev-vdW-DF2": -2.57, "RPBE": -2.47, "ωB97M-V": -2.75}, {"member": "F₂", "note": "Its own record lists a doubt. A search for the etchant's first reaction there has a record of its own.", "r²SCAN+rVV10": -6.65, "CCSD(T) on a cluster": -6.76, "HSE06-D3(BJ)": -6.67, "rev-vdW-DF2": -6.41, "RPBE": -6.25, "ωB97M-V": -6.72}, {"member": "HBr", "note": "Its own record lists a doubt.", "r²SCAN+rVV10": -0.92, "CCSD(T) on a cluster": -0.87, "HSE06-D3(BJ)": -0.94, "rev-vdW-DF2": -0.92, "RPBE": -0.7, "ωB97M-V": -0.88}, {"member": "HCl", "note": "Its own record lists a doubt.", "r²SCAN+rVV10": -0.85, "CCSD(T) on a cluster": -0.77, "HSE06-D3(BJ)": -0.82, "rev-vdW-DF2": -0.85, "RPBE": -0.66, "ωB97M-V": -0.8}, {"member": "HF", "note": "Its own record lists a doubt.", "r²SCAN+rVV10": -1.02, "CCSD(T) on a cluster": -0.91, "HSE06-D3(BJ)": -0.85, "rev-vdW-DF2": -0.98, "RPBE": -0.85, "ωB97M-V": -0.94}, {"member": "H₂O", "note": "Its own record lists a doubt.", "r²SCAN+rVV10": -0.6, "CCSD(T) on a cluster": -0.52, "HSE06-D3(BJ)": -0.46, "rev-vdW-DF2": -0.58, "RPBE": -0.39, "ωB97M-V": -0.53}, {"member": "H₂O₂", "note": "Its own record lists a doubt. A search for the etchant's first reaction there has a record of its own.", "r²SCAN+rVV10": -4.23, "HSE06-D3(BJ)": -4.21, "rev-vdW-DF2": -4.02, "RPBE": -3.88, "ωB97M-V": -4.26}, {"member": "MeOH", "note": "Its own record lists a doubt.", "r²SCAN+rVV10": -0.76, "CCSD(T) on a cluster": -0.74, "HSE06-D3(BJ)": -0.64, "rev-vdW-DF2": -0.75, "RPBE": -0.31, "ωB97M-V": -0.73}], "agreement": {"margin": 0.03, "all methods but RPBE and CCSD(T) on a cluster": {"on_each_member's_sign": {"agree": 9, "disagree": 0}, "on_each_pair's_order": {"agree": 34, "disagree": 1, "too_close_to_tell": 1}}, "all methods": {"on_each_member's_sign": {"agree": 9, "disagree": 0}, "on_each_pair's_order": {"agree": 32, "disagree": 2, "too_close_to_tell": 2}}, "HSE06-D3(BJ) against r²SCAN+rVV10": {"on_each_member's_sign": {"agree": 9, "disagree": 0}, "on_each_pair's_order": {"agree": 34, "disagree": 1, "too_close_to_tell": 1}, "mean_difference": 0.0433, "mean_absolute_difference_as_percent_of_the_mean_size": 2.9, "mean_absolute_difference_in_changes_between_members_as_percent_of_their_mean_size": 4.2}, "rev-vdW-DF2 against r²SCAN+rVV10": {"on_each_member's_sign": {"agree": 9, "disagree": 0}, "on_each_pair's_order": {"agree": 36, "disagree": 0}, "mean_difference": 0.0978, "mean_absolute_difference_as_percent_of_the_mean_size": 4.5, "mean_absolute_difference_in_changes_between_members_as_percent_of_their_mean_size": 5.3}, "ωB97M-V against r²SCAN+rVV10": {"on_each_member's_sign": {"agree": 8, "disagree": 0}, "on_each_pair's_order": {"agree": 28, "disagree": 0}, "mean_difference": 0.0238, "mean_absolute_difference_as_percent_of_the_mean_size": 2.2, "mean_absolute_difference_in_changes_between_members_as_percent_of_their_mean_size": 2.5}, "RPBE against r²SCAN+rVV10": {"on_each_member's_sign": {"agree": 9, "disagree": 0}, "on_each_pair's_order": {"agree": 35, "disagree": 1}, "mean_difference": 0.29, "mean_absolute_difference_as_percent_of_the_mean_size": 13.2, "mean_absolute_difference_in_changes_between_members_as_percent_of_their_mean_size": 5.4}, "CCSD(T) on a cluster against r²SCAN+rVV10": {"on_each_member's_sign": {"agree": 6, "disagree": 0}, "on_each_pair's_order": {"agree": 14, "disagree": 0, "too_close_to_tell": 1}, "mean_difference": 0.0383, "mean_absolute_difference_as_percent_of_the_mean_size": 4.2, "mean_absolute_difference_in_changes_between_members_as_percent_of_their_mean_size": 4.2}}}]}